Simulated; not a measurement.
{"film": "amorphous Ga₂O₃", "defect": "an oxygen vacancy", "method": "Plane-wave PAW DFT in VASP 6.6.1, with the potentials In_d, Ga_d_GW, Zn, O and H, at 450 eV, in a periodic amorphous cell of about 72 metal atoms, made self-consistent at the one k-point (¼, ¼, ¼). Each run begins with a rough one in PBEsol, which in a charged cell gives a BRMIX warning, as it starts from neutral atoms. Every run is a single point at a structure that r²SCAN relaxed in our DFT code, in a cell that a learned potential had quenched. A defect's structure is a minimum from a search about one site. It needn't be the lowest there, nor its charge the stable one. The cell has one defect for about 100 O, and a uniform background cancels any charge. Its O are matched to the perfect film's by the least movement, which also names any vacant site, and a distance from the defect is from the nearest of that site and its H. r²SCAN and LAK are meta-GGAs, and HSE06 is a screened hybrid. A quadrupole coupling, as NMR sees it, is C_Q = eQV_zz/h, where V_zz is the largest principal value in size of the electric field gradient at the nucleus, with the atoms at rest and no spin. η is that tensor's asymmetry, from 0 to 1, and near 1 the sign of C_Q means little. Q is 2.85783 for ²H, −25.58 for ¹⁷O, 772 for ¹¹⁵In, 107 for ⁷¹Ga and 122 for ⁶⁷Zn, in mb (Pyykkö, Mol. Phys. 116, 1328, 2018), the last good to 8%. The cores are frozen, so their polarisation is left out. The atoms described are any H, any hydroxyl's O, the nearest metal to any H on metal and, where electrons are trapped, the nearby metal or pair of metals whose spheres gain most s electrons in r²SCAN. Beside an H, those must also match the metals that hold the electrons in our DFT code. If that leaves no O or no metal, the most changed one is added, which is that within 4 Å whose 1s level the defect moves most, up or down. In, Ga and Zn count as bonded to O within 2.65, 2.35 and 2.5 Å, and to H within 2.45, 2.2 and 2.25, and H to O within 1.3.", "film's_making": "The film is modelled by 8 cubic, periodic and stoichiometric cells of 180 atoms, with no surface and no hydrogen of their own. A learned potential cooled each from a melt, at 10 K/ps from 1,900 to 700 K, at no pressure. r²SCAN relaxed the cells to zero pressure, though a cube keeps a shear stress of about 1 GPa, and aged them: it put a vacancy (neutral, and +2) or a proton at each O, or a hydride beside each metal atom, relaxed, undid that and relaxed again, and kept any form that was over 0.04 eV lower with no O–O or metal–metal bond. A wider search can still find lower ones. A sputtered or ALD film isn't made so, and its structure may differ.", "known_errors": "Against PySCF's r²SCAN with all electrons in 11 small molecules, the gradients at In, Ga and Zn were on average 10 to 12% too small with the usual potentials, and 2 to 4% with semicore ones, which free the next s and p shells. With either they were about 4% too small at O, and 3% too large at H. In four cells of amorphous InGaZnO₄, semicore potentials raised In's by 10%, Ga's by 9% and Zn's by 4%. No value here is corrected for that. In five defects' cells with the usual potentials, a cutoff of 600 eV or four k-points moved an element's in r²SCAN by under 1% on average. No larger cell was tried, and no second code has repeated a film.", "lab_check": "Against seven measured couplings of Zn, Ga and O in crystalline oxides and hydroxides, r²SCAN's median miss was 20%, which misses our bar of 15%, LAK's 20% and HSE06's 18%. r²SCAN's were 20 to 26% too small at three Ga, 43% at the one Zn, and up to 17% too large at three O. With semicore potentials, which we tried afterwards, its median miss was 18%. We found none at In or H, or in a film.", "series": "Quadrupole couplings: oxygen vacancies in amorphous Ga₂O₃", "cell": {"name": "cell 7, site 131", "atoms_with_no_defect": "Ga72 O108", "side_Å": 12.8, "film's_density_g/cm³": 5.26}, "charge": "0", "metals_about_the_vacant_site_in_the_perfect_film": "Ga3", "atoms_within_4_Å_of_the_defect_or_described_below,_by_their_numbers_in_this_cell,_xyz_in_Å": "the vacant site: 0.00 0.00 0.00; Ga 19: -1.29 -0.29 0.53; Ga 39: 0.53 1.36 0.47; O 159: 0.12 -2.17 -0.33; O 158: -2.16 -0.29 -1.24; O 77: 1.33 1.93 -1.15; O 112: 2.13 0.94 1.44; Ga 4: 1.35 -1.88 -1.64; O 128: -1.32 -1.69 1.89; O 80: 0.04 0.29 2.99; O 132: -0.38 2.64 1.49; O 89: 1.20 -0.49 -2.81; Ga 25: 0.15 -2.79 1.55; O 106: 1.85 -1.80 1.96; Ga 34: -2.45 1.47 -1.74; O 149: -1.35 2.82 -1.19; Ga 37: 1.79 -0.18 2.90; O 122: -3.20 -0.01 1.24; O 133: 3.01 -1.56 -0.81; Ga 11: 0.24 3.07 -2.28; Ga 23: -1.64 -0.64 3.44; Ga 43: -0.85 -3.62 -1.12; Ga 9: -0.24 -0.03 -3.91", "nuclei": [{"nucleus": "¹⁷O of atom 159", "is": "the most changed O within 4 Å", "neighbours_(and_how_many_O_each_metal_has)": "Ga at 1.82 Å (5 O), Ga at 1.92 Å (5 O), Ga at 1.98 Å (5 O)", "from_the_defect_Å": 2.2, "in_the_perfect_film": "Ga at 1.83 Å (4 O), Ga at 1.85 Å (5 O), Ga at 1.89 Å (5 O)", "moved_from_there_Å": 0.58, "in_the_perfect_film_in_r²SCAN": {"C_Q_MHz": 4.89, "η": 0.46}, "C_Q_MHz": {"r²SCAN": 2.5, "LAK": 2.34, "HSE06": 2.67}, "η": {"r²SCAN": 0.96, "LAK": 0.97, "HSE06": 0.94}}, {"nucleus": "⁷¹Ga of atom 19", "is": "a metal with a share of the trapped electrons", "neighbours": "O at 1.95, 1.97 and 2.05 Å; nearest metal Ga at 2.46 Å", "from_the_defect_Å": 1.43, "in_the_perfect_film": "O at 1.90, 1.92, 1.93, 1.95 and 2.00 Å; nearest metal Ga at 2.94 Å", "moved_from_there_Å": 0.65, "s_electrons_gained_in_r²SCAN": 0.18, "in_the_perfect_film_in_r²SCAN": {"C_Q_MHz": 17.9, "η": 0.45}, "C_Q_MHz": {"r²SCAN": 33.5, "LAK": 34.4, "HSE06": 34.1}, "η": {"r²SCAN": 0.72, "LAK": 0.77, "HSE06": 0.75}}, {"nucleus": "⁷¹Ga of atom 39", "is": "a metal with a share of the trapped electrons", "neighbours": "O at 1.87, 1.89 and 1.92 Å; nearest metal Ga at 2.46 Å", "from_the_defect_Å": 1.53, "in_the_perfect_film": "O at 1.82, 1.85, 1.87 and 1.87 Å; nearest metal Ga at 3.08 Å", "moved_from_there_Å": 0.42, "s_electrons_gained_in_r²SCAN": 0.07, "in_the_perfect_film_in_r²SCAN": {"C_Q_MHz": -14.3, "η": 0.48}, "C_Q_MHz": {"r²SCAN": 15.7, "LAK": 16.5, "HSE06": 16.0}, "η": {"r²SCAN": 0.68, "LAK": 0.76, "HSE06": 0.72}}], "other_atoms_within_4_Å": {"columns": "the atom (and its neighbours), its distance from the defect in Å, C_Q in MHz in the perfect film in r²SCAN, the same here in r²SCAN, LAK and HSE06, and η here in r²SCAN", "rows": ["O 158 (Ga3) 2.51 4.79 5.62 5.33 5.74 0.48", "O 77 (Ga3) 2.61 5.86 6.04 5.66 6.26 0.49", "O 112 (Ga3) 2.74 6.02 6.07 5.69 6.26 0.35", "Ga 4 (5 O, was 4 O) 2.84 30.4 19.1 19.3 19.8 0.73", "O 128 (Ga3) 2.86 5.09 4.88 4.68 5.01 0.18", "O 80 (Ga3) 3.01 4.54 4.38 4.24 4.46 0.52", "O 132 (Ga3) 3.05 5.85 6.07 5.72 6.25 0.70", "O 89 (Ga3) 3.09 6.25 5.65 5.36 5.75 0.51", "Ga 25 (5 O) 3.19 -15.0 -14.1 -14.1 -14.6 0.93", "O 106 (Ga3) 3.24 5.98 6.67 6.36 6.80 0.03", "Ga 34 (4 O) 3.35 19.2 16.3 16.6 16.9 0.60", "O 149 (Ga3) 3.35 4.82 4.27 4.06 4.36 0.57", "Ga 37 (4 O) 3.41 9.6 10.5 10.7 10.9 0.71", "O 122 (Ga3) 3.43 5.57 5.52 5.27 5.63 0.24", "O 133 (Ga3) 3.48 5.93 4.43 4.22 4.52 0.37", "Ga 11 (6 O) 3.83 -22.6 -21.5 -21.9 -22.2 0.42", "Ga 23 (5 O) 3.87 12.8 10.7 10.9 11.0 0.77", "Ga 43 (5 O) 3.89 -16.1 -7.1 -7.0 -7.3 0.69", "Ga 9 (4 O) 3.92 14.8 15.2 15.2 15.8 0.85"]}, "run_times": ["r²SCAN ground state, with core levels and field gradients, in VASP, 2 runs (179 to 180 atoms): 743 to 1,113 s each on 16 vCPUs (AMD EPYC, Intel Xeon).", "LAK ground state, with core levels and field gradients, in VASP (179 atoms): 824 s on 16 vCPUs (AMD EPYC).", "HSE06 ground state, with core levels and field gradients, in VASP (179 atoms): 4,367 s on 16 vCPUs (AMD EPYC)."]}